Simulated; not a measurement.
{"property": "capture of carriers at a defect's level", "host": "bulk hexagonal BN", "formula": "BN", "space_group": "P6_3/mmc", "defect": "C on a site of B", "symbol": "C_B", "level": "(+1/0)", "series": ["Capture at the levels of C_B in bulk hexagonal BN", "Capture at the (+1/0) level of C_B in bulk hexagonal BN, alone and with a neighbouring defect", "Capture at the (+1/0) level of defects on a site of B in bulk hexagonal BN", "Capture at the (+1/0) level of C on a cation's site, in several hosts"], "method": "Every value is calculated by DFT, and not measured, in our plane-wave PAW DFT code. Each is under its method's name: the screened hybrid HSE06; DD-r²SCAN, which is r²SCAN with a share of 1/ε∞ = 0.262 of unscreened exact exchange; the middle-range hybrid HISS; or plain r²SCAN, whose gap is too narrow. The cell has 168 sites, on the measured lattice (Wyckoff, Crystal Structures, volume 1, 1963), with one mean-value k-point and smooth cutoffs centred on 480 eV (HSE06 and HISS) and 510 eV (DD-r²SCAN and r²SCAN). Each charge's start came from a search of many sites, shapes and spins in r²SCAN and HSE06, on an earlier build. HSE06 relaxed those starts. To find two states that a downhill path joins, one charge's structure is then given the other charge and relaxed. Each method relaxed both states at those spins, and followed each along the line through the minima, with closed shells kept unpolarised. Lower electronic states were searched for at both minima's structures, and not at the other points. The points take a looser SCF tolerance than the default, which moved a test's energy by under 0.2 meV. Where the carrier leaves its orbital on the defect, the difference of the two curves is extended as a straight line. Levels have Kumagai and Oba's correction (Phys. Rev. B 89, 195205), and count from that method's own band edges. The ions beyond the cell are added, as a second vibration that a point charge displaces, to the relaxation energies, Huang–Rhys factors, light, barriers and cross-sections. Cross-sections follow Alkauskas, Yan and Van de Walle (Phys. Rev. B 90, 075202), on each method's anharmonic curves. All take HSE06's electron–phonon coupling with the bands within 26 meV of the edge, uncorrected for the cell's charge, and a point charge's Sommerfeld factor at HSE06's harmonic mean mass. That analysis is by our own code. There is no spin–orbit coupling, dispersion term, vibrational entropy or narrowing of the gap by vibrations.", "lab_check": {"result": "This kind missed most of the marks that were set before it was compared with measurements. Only its levels passed. The figures are HSE06's, mostly for Si, Ge and GaN, and no gate oxide or silicon nitride was checked.", "levels": "Passed in HSE06 and DD-r²SCAN, and missed in the other two. 55 of 57 were found, and missed by 0.13 eV on average (10% of the gap), and by up to 0.67. DD-r²SCAN's missed by 0.13, HISS's by 0.18 and r²SCAN's by 0.28. Differences within a host missed by 0.14 eV, which is 90% of their mean size, though those over 0.2 eV had the right sign in 93% of pairs. The only three in oxides (Ga₂O₃ and ZnO) were all about 0.4 eV too shallow (34 to 71% of their depth). HSE06's gaps of GaN and AlN are 8% too narrow, and the other hybrids' 5 to 16% too wide. Oxides' gaps may be further off.", "relaxation_energies": "Missed. 20 were too large by 0.17 eV on average (53% of the measured mean), as an offset and not a factor, and the other hybrids' were larger still. In GaN about 0.07 eV of that comes from how the measured ones are defined. Changes within a host were good to 28%, and those over 0.1 eV had the right sign in 96% of pairs. Ten phonon energies were 37% too low, largely as they leave out the ions beyond the cell.", "light": "Missed. All 16 energies were too low, by 0.45 eV on average (17%; DD-r²SCAN's missed by 12% and HISS's by 11%) and by up to 1.3 in ZnO, though changes over 0.2 eV within a host all had the right sign. Ten widths in GaN were within 11% on average, but their order was unreliable.", "cross_sections": "Missed badly. 30 of 44 got a value. The 16 that release under three times their relaxation energy were off by a median factor of 10, and by up to 10⁵. The other 14 were off by a median factor of about 6,000, and by up to 10¹⁰ or more, nearly all too low, as were all 7 at attractive centres.", "barriers": "Missed. The cross-sections' own had a value for only 11, which missed by 0.02 eV on average, or as much as their size. Of the 16 classical barriers on the curves, 8 were under 0.1 eV, and the rest were 0.12 to 2.3 eV. So a high barrier or a small cross-section here doesn't show that the real capture is slow."}, "known_error": "A random sample, of 69 levels of 25 defects, was repeated in HSE06 in a cell about twice as large, at one k-point. In gaps over 2 eV the levels moved by 0.3% of the gap on average, the relaxation energies by 1.5% of their mean and the barriers by 5% of theirs. In narrower gaps those were 1.3%, 7% and 27%, the last mostly in a few cases. Cross-sections typically moved under twofold, but at worst by over 10⁵ (in Ge). By the later, fuller set of those repeats, about one in nine distances between the minima, and one in seven Huang–Rhys factors, moved by 10% or more. Searching 26 crossings in all coordinates changed their barriers by about 20% of their mean, and lowered 5 by over 0.1 eV. In a small cell, VASP's HSE06 repeated 172 sums of the two relaxation energies to 0.3% of their mean in the wider gaps, and to 0.5% in the narrower. In one more it ended in another electronic state, and was 55% higher. A barrier that rests on an extended curve is rough. Searching 61 defects again, with three times the random moves, found a lower state at 7 of their 183 stable charges (4%).", "definitions": "Q is the mass-weighted distance along the straight line from the higher charge's minimum (x = 0) to the lower's (x = 1). A charge's relaxation energy is its energy at the other's structure above its own minimum. Its phonon energy is from the cell's curvature along Q about that minimum, and its Huang–Rhys factor counts the phonons in its relaxation. A barrier on the curves is the least classical energy at which the two states meet, with the carrier at its band's edge. Tunnelling or a crossing off the line can make a real activation energy far lower, and a repulsive centre's field adds to it. Marcus's is (released − λ)²/4λ, for the mean relaxation energy λ, where the two are within twofold. A capture is inverted if it releases more than the final charge's relaxation energy. Light's energies are vertical ones, between the level and that band's edge. They're given where they lie in the gap and both charges keep the carrier on the defect, and don't show that it glows. A width is at half height, for a Gaussian. It takes one vibration along the line for all those in the cell, and so is narrower than they would give wherever soft and stiff ones both take part. A cross-section is for direct capture by many phonons alone, into one final structure, and is the coefficient over √(3kT/m), with the density-of-states mass. It leaves out capture through excited or hydrogen-like states, other vibrations, Auger capture and light, so a real one can be far larger. The carrier is taken to be in its band, though many oxides trap holes by themselves. A host's atom between the sites, with an empty site beside it, has sometimes just swung aside by about 1 Å, with its bonds whole. A small v is a vacancy.", "notes_with_values_in_HSE06_unless_they_name_another_method": ["Some of these results are doubtful; see the notes after them."], "band_gap_eV": {"HSE06": 5.54, "DD-r²SCAN": 6.74, "HISS": 6.26, "r²SCAN": 4.79}, "level_above_valence_band_eV": {"HSE06": 3.62, "DD-r²SCAN": 4.17, "HISS": 4.04, "r²SCAN": 3.06}, "distance_between_the_minima_u½Å": {"HSE06": 0.6, "DD-r²SCAN": 0.74, "HISS": 0.7, "r²SCAN": 0.63}, "longest_move_of_an_atom_Å": {"HSE06": 0.11, "DD-r²SCAN": 0.16, "HISS": 0.14, "r²SCAN": 0.13}, "part_of_each_relaxation_energy_from_ions_beyond_the_cell_eV": 0.12, "states": [{"charge": 1, "net_spin_μB": 0, "structure_in_HSE06": "One C lies on a 3-fold site of B, with 3 N at 1.37 Å.", "relaxation_energy_eV": {"HSE06": 0.58, "DD-r²SCAN": 0.78, "HISS": 0.75, "r²SCAN": 0.57}, "phonon_energy_meV": {"HSE06": 104, "DD-r²SCAN": 100, "HISS": 103, "r²SCAN": 97}, "Huang_Rhys_factor": {"HSE06": 5.1, "DD-r²SCAN": 7.2, "HISS": 6.7, "r²SCAN": 5.2}}, {"charge": 0, "net_spin_μB": 1, "structure_in_HSE06": "One C lies on a 3-fold site of B, with 3 N at 1.41 Å.", "relaxation_energy_eV": {"HSE06": 0.43, "DD-r²SCAN": 0.5, "HISS": 0.51, "r²SCAN": 0.41}, "phonon_energy_meV": {"HSE06": 88, "DD-r²SCAN": 82, "HISS": 86, "r²SCAN": 80}, "Huang_Rhys_factor": {"HSE06": 4.2, "DD-r²SCAN": 5.3, "HISS": 5.2, "r²SCAN": 4.2}}], "electron_capture": {"reaction": "C_B(+1) + e⁻ → C_B(0)", "centre": "attractive", "energy_released_eV": {"HSE06": 1.92, "DD-r²SCAN": 2.57, "HISS": 2.22, "r²SCAN": 1.72}, "barrier_on_the_curves_eV": {"HSE06": "over 2.5", "DD-r²SCAN": "not found, as the level stops moving", "HISS": "not found, as the level stops moving"}, "Marcus's_barrier_eV": {"HSE06": 0.99, "DD-r²SCAN": 1.46, "HISS": 1.01, "r²SCAN": 0.79}, "emitted_light_eV": {"HSE06": 1.49, "DD-r²SCAN": 2.07, "HISS": 1.71, "r²SCAN": 1.32}, "its_width_at_0_K_eV": {"HSE06": 0.49, "DD-r²SCAN": 0.48, "HISS": 0.5, "r²SCAN": 0.47}, "absorbed_light_that_frees_the_carrier_eV": {"HSE06": 2.5, "DD-r²SCAN": 3.35, "HISS": 2.96, "r²SCAN": 2.29}, "doubts_on_the_cross_section": "In HSE06 the capture releases over three times its relaxation energy, where one vibration gives far too little, and other routes usually take over. An attractive centre often captures much faster through its hydrogen-like states.", "direct_multiphonon_cross_section_at_300_K_cm²": {"HSE06": 2.1e-18, "r²SCAN": 1.1e-17}, "in_HSE06": {"coupling_eV_per_u½Å": 0.1, "coupling_taken_at": "C_B(0)", "Sommerfeld_factor_at_300_K": 25.0, "coefficient_at_300_K_cm³_per_s": 2.2e-11, "cross_section_cm²": {"150 K": 3.9e-18, "450 K": 1.6e-18}, "its_activation_energy_near_300_K_eV": -0.02}}, "hole_capture": {"reaction": "C_B(0) + h⁺ → C_B(+1)", "centre": "neutral", "energy_released_eV": {"HSE06": 3.62, "DD-r²SCAN": 4.17, "HISS": 4.04, "r²SCAN": 3.06}, "barrier_on_the_curves_eV": {"HSE06": "over 2.5", "DD-r²SCAN": "over 2.5", "HISS": "over 2.5"}, "Marcus's_barrier_eV": {"HSE06": "over 2.5", "DD-r²SCAN": "over 2.5", "HISS": "over 2.5", "r²SCAN": "over 2.5"}, "emitted_light_eV": {"HSE06": 3.04, "DD-r²SCAN": 3.39, "HISS": 3.3, "r²SCAN": 2.49}, "its_width_at_0_K_eV": {"HSE06": 0.66, "DD-r²SCAN": 0.75, "HISS": 0.74, "r²SCAN": 0.64}, "absorbed_light_that_frees_the_carrier_eV": {"HSE06": 4.05, "DD-r²SCAN": 4.67, "HISS": 4.55, "r²SCAN": 3.47}, "doubts_on_the_cross_section": "In HSE06 the capture releases over three times its relaxation energy, where one vibration gives far too little, and other routes usually take over.", "direct_multiphonon_cross_section_at_300_K_cm²": {"HSE06": "under 1e-24", "DD-r²SCAN": "under 1e-24", "HISS": "under 1e-24", "r²SCAN": 6.1e-24}, "in_HSE06": {"coupling_eV_per_u½Å": 0.019, "coupling_taken_at": "C_B(+1)", "Sommerfeld_factor_at_300_K": 1.0}}, "agreement_between_methods": {"the_level_lies": {"in the gap's upper half": "HSE06, DD-r²SCAN, HISS and r²SCAN"}, "the_lower_barrier_on_the_curves_is": {"neither, within 0.05 eV or both too high": "HSE06", "the hole's": "r²SCAN"}, "the_electron's_capture_is": {"inverted": "HSE06, DD-r²SCAN, HISS and r²SCAN"}, "the_hole's_capture_is": {"inverted": "HSE06, DD-r²SCAN, HISS and r²SCAN"}, "range_of_λ_among_the_hybrids_as_percent_of_its_mean": 23}, "atoms_in_HSE06": {"orbital_that_takes_the_carrier": "By Löwdin's projections at x = 0.5 and one k-point, which can make like atoms differ, it has 45% on C1 (mostly p), 6% on N3 (mostly p), 5% on N1 (mostly p) and 5% on N2 (mostly p), and 3% on the half of the atoms that is furthest from the defect.", "bonds_and_near_distances_that_change_most_Å_from_+1_to_0": ["N3–C1 1.366 → 1.410", "N1–C1 1.366 → 1.409", "N2–C1 1.366 → 1.409", "B1–N1 1.491 → 1.452", "N2–B2 1.491 → 1.452", "N2–B3 1.491 → 1.453"], "columns": "atom | place at x = 0, in Å from the defect's middle | move to x = 1, in Å | moments at x = 0 and 1, in μB | Bader charges likewise", "nearest_atoms": ["C1 | 0.00 0.00 0.00 | 0.00 0.00 0.11 | 0.00 0.46 | 1.51 1.17", "N1 | -1.18 -0.68 0.00 | -0.04 -0.02 0.01 | 0.00 0.07 | -1.79 -1.89", "N2 | 1.18 -0.68 0.00 | 0.03 -0.02 0.01 | 0.00 0.07 | -1.79 -1.89", "N3 | 0.00 1.37 0.00 | 0.00 0.04 0.01 | 0.00 0.07 | -1.79 -1.89", "B1 | -2.50 0.02 0.00 | 0.01 -0.02 0.00 | 0.00 0.03 | 2.29 2.27", "B2 | 2.50 0.02 0.00 | -0.01 -0.02 0.00 | 0.00 0.03 | 2.29 2.27", "B3 | 1.23 -2.17 0.00 | 0.01 0.02 0.00 | 0.00 0.03 | 2.29 2.28"]}, "curves_in_HSE06": {"columns": "x | Q in u½Å | the cell's energy in eV above its own minimum, of C_B(+1) | of C_B(0). Brackets mark a point that the curve leaves out, as one charge's electrons are changing their state there or before it, and a dash one that wasn't obtained.", "points": ["-2.42 | -1.45 | 2.591 | 3.599", "-1.76 | -1.05 | 1.394 | 2.342", "-1.15 | -0.69 | 0.597 | 1.413", "-0.55 | -0.33 | 0.139 | 0.743", "0.00 | 0.00 | 0.000 | 0.313", "0.25 | 0.15 | 0.029 | 0.178", "0.50 | 0.30 | 0.115 | 0.080", "0.75 | 0.45 | 0.259 | 0.020", "1.00 | 0.60 | 0.460 | 0.000", "1.66 | 0.99 | 1.256 | 0.149", "2.31 | 1.38 | 2.416 | 0.615", "2.95 | 1.76 | 3.890 | 1.411", "3.61 | 2.16 | 5.727 | 2.606"]}, "host_crystal": {"primitive_cell_Å": ["2.5040 0.0000 0.0000", "-1.2520 2.1685 0.0000", "0.0000 0.0000 6.6610"], "supercell_matrix": [[-2, 3, -1], [-2, 3, 1], [5, 3, -1]], "nearest_image_Å": 12.8, "means_over_directions_in_r²SCAN": {"optical_permittivity": 3.82, "static_permittivity": 5.16, "mean_longitudinal_optical_phonon_meV": 189}, "masses_of_one_band_and_valley_in_HSE06": {"electron": {"density_of_states": 1.2, "harmonic_mean": 0.63}, "hole": {"density_of_states": 2.4, "harmonic_mean": 1.3}}}, "notes_on_the_results": {"notes_with_values_in_HSE06_unless_they_name_another_method": ["In HSE06 the bound on the electron's barrier holds only on this straight line. Two parabolas with the mean relaxation energy would cross at under half that height, so a bent path may be far lower.", "In DD-r²SCAN and HISS the level stops moving along the line before it reaches the conduction band. An excited state, which an extended curve may follow, or other motions could still take it there, so this doesn't show that electrons are captured slowly."]}, "run_times": ["HSE06 relaxation and search for lower electronic states in our DFT code, 3 runs (168 atoms): 15 to 17 s each on one H100.", "HSE06 in our DFT code: both charges' relaxations, the points of both curves, and the searches for lower electronic states (168 atoms): 99 s on one H100.", "HSE06 relaxation of the perfect supercell, and band edges in the primitive cell, in our DFT code (168 atoms): 11 s on one H200.", "HSE06 electron–phonon couplings with the band edges in our DFT code (168 atoms): 158 s on one H100.", "DD-r²SCAN in our DFT code: both charges' relaxations, the points of both curves, and the searches for lower electronic states (168 atoms): 151 s on one H100.", "DD-r²SCAN relaxation of the perfect supercell, and band edges in the primitive cell, in our DFT code (168 atoms): 18 s on one H200.", "HISS in our DFT code: both charges' relaxations, the points of both curves, and the searches for lower electronic states (168 atoms): 137 s on one H100.", "HISS relaxation of the perfect supercell, and band edges in the primitive cell, in our DFT code (168 atoms): 29 s on one H100.", "r²SCAN in our DFT code: both charges' relaxations, the points of both curves, and the searches for lower electronic states (168 atoms): 390 s on 32 vCPUs (Intel Xeon 6975P-C).", "r²SCAN relaxation of the perfect supercell, and band edges in the primitive cell, in our DFT code (168 atoms): 11 s on 32 vCPUs (AMD EPYC)."]}